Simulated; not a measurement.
{"formula": "Sc2MoAl3", "space_group": "R-3m", "property": "magnetic ground state among collinear orders", "method": {"name": "r²SCAN", "program": "dft", "known_error": "On metals with no moment on V to Ni or in an f shell in our tests, it told rightly whether a magnet has a net moment or is an antiferromagnet in 4 of 7, gave moments to 7 of 18 that have no magnetic order, and made weak magnets' moments several times too large. Its competing phases and elements may have used one too. Put on one zero, their energies agreed within 0.13 meV per atom in nine of ten, but about one magnetic run in fifty ended in another state."}, "notes": ["The moments are spins alone, and a site's is that within a sphere whose radius is about 0.4 of its atom's shortest bond.", "r²SCAN can give a metal moments that are too large, or that the real one lacks, and can choose the wrong order."], "caution": "Some of these results are doubtful; see the notes after them.", "structure": {"cell": {"a": 5.372, "c": 13.026}, "sites": [["Sc", "6c", 0, 0, 0.3711], ["Mo", "3a", 0, 0, 0], ["Al", "9d", 0.5, 0, 0.5]], "relaxed_in": "r²SCAN", "starting_structure": "a calculated one from the Alexandria database"}, "values": {"magnetic_order": "antiferromagnetic", "kind_of_order_is_decided_in_this_method": false, "net_moment_μB_per_formula_unit": 0.0, "site_moments_μB": {"Sc": [0.21, -0.21]}, "list_of_orders": [{"order": "the ground state's order (spins opposed in 1/3 of the Sc–Sc pairs at 3.25 Å)", "energy_meV_per_magnetic_atom": -2.5}, {"order": "parallel spins", "energy_meV_per_magnetic_atom": 0}, {"order": "spins opposed in all of the Sc–Sc pairs at 3.25 Å", "energy_meV_per_magnetic_atom": 1.5}, {"order": "spins opposed in 2/3 of the Sc–Sc pairs at 3.25 Å", "energy_meV_per_magnetic_atom": 1.9}]}, "ground_state": {"method": "r²SCAN", "program": "dft", "energy_above_hull_meV_per_atom": 0}, "notes_on_the_results": {"notes": ["By their coarse meshes of k-points, the list's energies can be several meV off.", "The magnetic order is undecided, since the lowest states are too close to rank with confidence. One of them has a net moment of 0.8 μB per formula unit, and the values are for another. Spins are opposed in 1/3 of the Sc–Sc pairs at 3.25 Å and in none at 3.36 Å. The spins form (101) layers 1.1 to 3.3 Å apart, two up and two down.", "This is the lowest state found from ten collinear starts. The list's distances and energies, per Sc, are from rougher runs with fewer k-points, on the structure relaxed from parallel spins. With the two compared states relaxed and with the full k-points, this state lies 2.3 meV per Sc below parallel spins. The list leaves out further states, from +2.0 up."]}}